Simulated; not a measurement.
{"fragment": "Ir(cyclo[CH2CHCHCHCHCH])", "formula": "IrC6H7", "face": "Ir(211)", "about": "Part of a network of reactions for the thermal atomic layer deposition of Ir on itself. The slab was cut from the crystal at rev-vdW-DF2's lattice (a = 3.859 Å), and is 8.5 Å thick, with its lowest 50% of atoms held. It has (111) terraces three atoms wide, between (100) steps. In rev-vdW-DF2's tests of this slab with Cl, CO and an adatom, a finer k-mesh than the energies' moved an energy of adsorption by up to 0.008 eV (0.4%), a wider cell (where the site was the same) by 0.009 eV (0.5%), and more held layers by 0.02 eV (1.2%), where the percentages are of those energies' mean size.", "method": "Plane-wave PAW DFT. rev-vdW-DF2 made the structures and vibrations, from starts that learned potentials proposed, and r²SCAN+rVV10, optB88-vdW and RPBE are single points on those structures. optB88-vdW is close kin to rev-vdW-DF2, so their agreement shows little, and RPBE has no dispersion, so it binds large fragments too weakly. A star marks what is adsorbed. Each fragment is alone in its cell on a clean face, where a film that grows is crowded and rough. Energies are electronic, with no zero-point energy unless they say so. The slab is Ir72, with its lowest 36 atoms held, in a cell of 1.09 nm² by 25 Å, with a dipole correction. Its k-mesh is 2×2 shifted for structures and 3×3 shifted for energies, which are extrapolated from a Gaussian smearing of 0.2 eV. Each energy had a search for lower electronic states. rev-vdW-DF2's also tested for a magnet, and the other methods have spin only where it found one. Free molecules and solids were relaxed in rev-vdW-DF2 too, in cells and meshes of their own, and each method has one cutoff for them and the slab. Atoms count as bonded within 1.22 times the sum of their covalent radii plus 0.1 Å, and hollows of different stacking aren't told apart. Wavenumbers are with the slab held still, so by the reduced mass the stretch of a bond to one of its atoms is too low, by up to about half where that atom is much the lighter.", "search": "The learned potential PET-MAD relaxed 112 starts, which were made by docking it at random sites. It then tried 96 changes to the lowest. Another learned potential relaxed 144 more starts. DFT relaxed 5 of the proposed structures.", "known_errors": ["Against 9 binding energies of H, O and small molecules on Ru, Rh and Ir, derived from measurements, the mean absolute error was 0.33 eV (29% of the mean size) in rev-vdW-DF2, 0.49 (43%) in r²SCAN+rVV10, 0.33 (29%) in optB88-vdW and 0.29 (25%) in RPBE. In rev-vdW-DF2, all of them were too strong. RPBE's error is mostly that of NH₃ and two alkanes, which it binds too weakly or not at all. In rev-vdW-DF2, 7 differences between them of over 0.2 eV (0.61 on average) were 25% off, and 100% had the right sign. So rev-vdW-DF2 missed our pass mark (0.2 eV and 25%, with differences under 50% off and 85% right in sign). Trends between faces are barely tested. No measured case had a halogen, a precursor or a large ligand, or was on Mo or a compound.", "In all 26 whole reactions that were checked against tabulated enthalpies (of metal halides, carbonyls and RuO₄), all four methods put the way from the gaseous precursor to the film too far uphill, by a mean 1.6 to 1.9 eV a molecule (47% to 57% of the mean size). Their spread doesn't show this error, and how it's shared among the steps is unknown.", "A random 75 early fragments were searched again, about three times as hard and from another seed. In rev-vdW-DF2 that found a state over 0.1 eV lower (3% of a mean formation energy) in 6 of them, by at most 0.8 eV. The larger ones among them had had about 50 to 65 starts on PET-MAD, where later ones have 112."], "first_starts_that_became_something_else_on_PET-MAD": {"Ir(cyclo[CCH2CHCHCHCH])* + H*": 2, "Ir(C6H6)* + H*": 1, "Ir(cyclo[CCHCH2CHCHCH])* + H*": 1}, "formation_energy_eV": {"reaction": "Ir(solid) + 6 CH4(g) → Ir(cyclo[CH2CHCHCHCHCH])* + 8.5 H2(g)", "rev-vdW-DF2": 3.95, "r²SCAN+rVV10": 4.37, "optB88-vdW": 4.0, "RPBE": 6.05, "range": "2.10 eV, 46% of their mean size (0.42 eV without RPBE)", "signs": "agree"}, "in_rev-vdW-DF2": {"bonded": "Ir to 5 Ir; C to 1 Ir (×3)", "bonds_to_the_slab_Å": {"Ir1–Ir(s)": [2.55, 2.62, 2.62, 2.72, 2.76], "C2–Ir(s)": [2.13], "C11–Ir(s)": [2.21], "C13–Ir(s)": [2.28]}, "own_bonds_Å": {"Ir1–C4": 2.16, "C2–C4": 1.49, "Ir1–C6": 2.18, "C4–C6": 1.43, "C6–C8": 1.52, "C8–C11": 1.52, "C2–C13": 1.48, "C11–C13": 1.43}, "bader_charge_e": -0.02, "bader_charges_e": {"Ir1": 0.11, "C2": -0.08, "C4": -0.1, "C6": -0.09, "C8": 0.04, "C11": -0.09, "C13": -0.09}, "work_function_eV": {"clean": 5.53, "with_it": 4.53}, "d_band_centre_of_the_bonded_atoms_when_clean_eV": -2.07, "largest_move_of_a_slab_atom_Å": 0.15, "wavenumbers_cm-1": "87 94 104 145 157 172 222 318 362 407 468 528 536 568 773 778 787 809 859 868 879 898 932 988 1072 1114 1130 1157 1255 1287 1324 1334 1359 1390 1427 2767 2896 3009 3029 3034 3036 3052", "poses_and_their_eV_above_it_on_the_structures_mesh": [["Ir to 5 Ir; C to 1 Ir (×3)", 0.0], ["Ir to 5 Ir; C to 1 Ir (×2)", 0.13], ["Ir to 5 Ir; C to 1 Ir (×4)", 0.2], ["Ir to 5 Ir; C to 1 Ir (×3)", 0.2], ["Ir to 5 Ir; C to 1 Ir (×2)", 0.21]], "structure_Å": "Ir1 0.00 0.00 0.81; C2 -2.55 -0.80 2.18; H3 -2.79 -1.78 2.58; C4 -1.22 -0.27 2.57; H5 -0.62 -0.89 3.25; C6 -0.93 1.13 2.43; H7 -0.12 1.54 3.03; C8 -2.05 2.12 2.15; H9 -1.80 2.77 1.28; H10 -2.08 2.82 3.00; C11 -3.46 1.55 2.02; H12 -4.24 2.22 2.40; C13 -3.68 0.15 2.15; H14 -4.65 -0.22 2.51; Ir(s) -0.85 0.92 -1.42; Ir(s) 1.31 -0.83 -1.30; Ir(s) 1.59 1.74 -0.62; Ir(s) -2.33 -0.96 0.07; Ir(s) -0.16 -2.60 0.03; Ir(s) -4.34 0.89 0.10"}, "run_times": ["a search for a fragment's poses with the learned potential PET-MAD (86 atoms): 810 s on 16 vCPUs (AMD EPYC).", "relaxations with a learned potential, and not DFT (86 atoms): 28 s on one shared H100.", "rev-vdW-DF2 relaxation of a slab, 6 runs (72 to 86 atoms): 37 to 378 s each on 16 vCPUs (AMD EPYC, Intel Xeon).", "rev-vdW-DF2 single point on a slab, with a search for lower electronic states, 3 runs (72 to 86 atoms): 23 to 770 s each on 16 vCPUs (AMD EPYC, Intel Xeon).", "r²SCAN+rVV10 single point on a slab, with a search for lower electronic states, 2 runs (72 to 86 atoms): 120 to 146 s each on 16 vCPUs (AMD EPYC).", "optB88-vdW single point on a slab, with a search for lower electronic states, 2 runs (72 to 86 atoms): 48 to 61 s each on 16 vCPUs (AMD EPYC).", "RPBE single point on a slab, with a search for lower electronic states, 2 runs (72 to 86 atoms): 37 to 50 s each on 16 vCPUs (AMD EPYC).", "rev-vdW-DF2 force constants of an adsorbate by finite differences in the DFT code, 3 runs (86 atoms): 579 to 960 s each on 16 vCPUs (AMD EPYC, Intel Xeon)."]}